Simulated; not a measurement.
{"formula": "LaAs", "space_group": "Fm-3m", "property": "surface energy and work function", "of": {"face": "(1 1 0)", "termination": "half a plane of LaAs, with LaAs at 2.18 Å beneath it as cut"}, "method": {"name": "r²SCAN+rVV10 on a slab", "program": "dft", "known_error": "In our r²SCAN tests, work functions were 0.2 eV too low on average and up to 0.7 (37 faces of 16 crystals), and five elements' mean surface energies within 21% of measurement; compounds' are untested."}, "notes": ["The surface stress is rough: in our test on one face of a metal, it went from 0.8 to 1.9 N/m with the mesh and the thickness.", "The cut leaves half of one plane on each side, and a face that ends in a whole plane can have very different values.", "The cut breaks 14.8 La–As (3.09 Å) bonds per nm², for the two new faces together.", "The slab is bare and stoichiometric. A learned potential (PET-OMat) chose its cut and starting positions, from which r²SCAN+rVV10 relaxed it. A reconstruction may have been missed, and no other thickness was tried."], "caution": "Some of these results are doubtful; see the notes after them.", "values": {"surface_energy_J_per_m2": 1.13, "work_function_eV": null, "tensile_surface_stress_averaged_over_directions_N_per_m": 0.5, "outer_atoms_move_out_from_slab_middle_A": {"La": -0.22, "As": -0.15}}, "structure": {"cell": {"a": 6.176}, "sites": [["La", "4a", 0, 0, 0], ["As", "4b", 0.5, 0.5, 0.5]], "relaxed_in": "r²SCAN+rVV10", "starting_structure": "a measured one from the Crystallography Open Database", "slab": {"atoms": 28, "thickness_A": 15.3, "surface_cell": {"a": 6.18, "b": 8.73, "gamma": 90.0}}}, "ground_state": {"method": "r²SCAN+rVV10", "program": "dft", "energy_above_hull_meV_per_atom": 0, "magnetic_order": "none"}, "notes_on_the_results": {"notes": ["The crystal has next to no gap, but the slab has one of 0.37 eV, and its Fermi level is taken at the middle of that. So its levels are unreliable, and aren't given as values.", "Another cut of this face gives 1.38 J/m².", "The remaining notes are on the crystal's structure and ground state.", "The ground state's bands, in r²SCAN+rVV10, touch or overlap only slightly, and that functional can close a real gap."]}, "run_times": {"this_property": ["The learned potential PET-OMat, first guess at the structure, which DFT may not use (2 atoms): 7 s on 4 vCPUs (Intel Xeon).", "The learned potential PET-OMat, screening and relaxations of candidate slabs, 3 runs (at most 112 atoms): from 18 s (1 face) to 24 s (8 faces) on 16 vCPUs, summing to 63 s.", "r²SCAN+rVV10 relaxation in a fixed cell (10 atoms, 81 k-points, cell with vacuum, 4 steps): 24 s on 4 vCPUs (Intel Xeon 6975P-C).", "r²SCAN+rVV10 single point, 2 runs: 15 s (10 atoms, 169 k-points, cell with vacuum) and 24 s (2 atoms, 3,549 k-points) on 4 vCPUs.", "r²SCAN+rVV10 relaxation in a fixed cell, 4 runs (cell with vacuum): from 17 s (14 atoms, 54 k-points, 4 steps) to 39 s (28 atoms, 30 k-points, 4 steps) on 16 vCPUs (AMD EPYC), summing to 1.8 min.", "r²SCAN+rVV10 single point, 4 runs (cell with vacuum): from 16 s (14 atoms, 117 k-points) to 48 s (28 atoms, 63 k-points) on 16 vCPUs (AMD EPYC), summing to 1.9 min.", "r²SCAN+rVV10 single point, 3 runs: from 49 s (2 atoms, 3,510 k-points) to 76 s (4 atoms, 1,976 k-points) on 4 vCPUs (AMD EPYC), summing to 3.2 min.", "r²SCAN+rVV10 single point with band energies, 3 runs (cell with vacuum): from 36 s (16 atoms, 104 k-points, bands at 26 k-points) to 69 s (28 atoms, 63 k-points, bands at 16 k-points) on 16 vCPUs (AMD EPYC), summing to 2.4 min.", "Together these used 2.2 vCPU-hours.", "These runs were for 5 cuts of its faces together."]}}